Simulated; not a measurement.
{"title": "On LaF₃(0001), one La atom takes 2 CH₃CN", "sort": "ligand addition", "process": "A model of a step in thermal atomic layer etching. Materials and reagents are varied systematically, so this pair needn't be a known or workable etch.", "surface": "LaF₃(0001). The reacting atom is one of the top La atoms, chosen for its low coordination. It starts with 9 F as neighbours, of which no F is terminal.", "notation": "Each energy is that of its equation's right side less the left, so it's negative where energy is released. What isn't in square brackets is a gas.", "series": [{"series": "On fluorides and fluorinated surfaces, a metal atom takes 2 CH₃CN", "what_changes": "the surface", "here": "LaF₃(0001)"}, {"series": "On LaF₃(0001), one La atom takes 2 of a neutral base", "what_changes": "the ligand", "here": "CH₃CN"}, {"series": "On LaF₃(0001), one La atom takes one CH₃CN after another", "what_changes": "their number", "here": 2}], "method": {"slab": "The slab was cut from the crystal, at r²SCAN+rVV10's lattice, as a stoichiometric and nonpolar one whose ending the learned potential PET-MAD chose. Both its sides were relaxed in r²SCAN+rVV10 before its lowest atoms were held. For this record DFT relaxed all but the 24 held atoms of the slab's 108 (La₂₇F₈₁), in a periodic cell of 12.39 by 12.39 Å at 60° (1.33 nm²) that is 30 Å high.", "dft": "Plane-wave PAW DFT in our DFT code, with a cutoff of 570 eV (around which the plane waves fade out), the Γ point alone, Gaussian smearing of 0.02 eV and a dipole correction. Each gas is one molecule in a box, at the same cutoff. Structures were converged on r²SCAN+rVV10's own forces, to 0.03 eV/Å unless a doubt says otherwise, by our optimiser, in which a learned potential only chooses the next point. Each energy is then a single point with a search for lower electronic states, magnetic ones included. The values in HSE06-D3(BJ), rev-vdW-DF2, RPBE and ωB97M-V are such single points on r²SCAN+rVV10's structures, and not those methods' own minima or saddles. RPBE has no dispersion term, so can put a state that dispersion binds, as it does a large adsorbed molecule, far too high.", "search": "Each changed surface was searched with the potential PET-MAD-S 1.6, learned from r²SCAN without spin, with D3(BJ) added, in 144 to 528 relaxations from random starts, short hot dynamics, ligands placed anew and hops of anions. Only forms in which every ligand is whole and bonded to the reacting atom, and no other metal atom has moved by over 1.6 Å, were counted. Those counts include a deeper search, from new starts and with more moves of anions, for the surface with 2 CH₃CN on its La atom and the surface without its La atom and 3 F. The vacancy was also searched without the limit on moves, which gained 0.1 eV at most. Molecules' shapes and spins were searched with the learned potential OrbMol-v2. DFT relaxed the lowest one or few of each, and its own lowest is given. A lower form may exist.", "crystal": "The bulk crystal is LaF₃ in the space group P-3c1, relaxed in r²SCAN+rVV10, with a 4×4×3 mesh of k-points."}, "known_errors": ["This sort of step hasn't been checked against measurements on surfaces.", "A search with twice the effort and another seed led DFT to a form of one of the changed surfaces over 0.1 eV lower in 11 of 46 repeated cases (by up to 1.33 eV). Those repeats were made without any deeper search. On halides, slabs with 1.5 to 2.1 times the atoms changed 12 cases' energies by 0.076 eV on average (2.1% of their mean size), and by at most 0.22. VASP, on the same structures and where it found the same total moments, changed 26 cases' energies by 0.035 eV on average (1.3% of their mean size), and by at most 0.18. A finer k-mesh changed 24 cases' energies by 0.007 eV on average (0.2% of their mean size), and by at most 0.08.", "With two or more ligands on the atom, one search alone can miss a far lower form. ", "Molecules and crystals passed our check of the changes between like cases, against measured or tabulated enthalpies, which include the vibrations that these energies lack. r²SCAN+rVV10's mean errors, with their shares of the enthalpies' mean size, were 0.17 eV (5%) for 19 sublimations of halides, 0.10 eV (9%) for 13 gaseous dimers and adducts, 0.31 eV (33%) for 9 gas reactions that each exchange two to four F for Cl (half of it from InF₃ alone) and 0.33 eV (35%) for 4 reactions that form gaseous acetylacetonates. In the first two groups its values mostly lie above the enthalpies. On r²SCAN+rVV10's structures the four shares were 4, 8, 50 and 52% in HSE06-D3(BJ); 11, 10, 39 and 46% in rev-vdW-DF2; 43, 42, 41 and 53% in RPBE; 4, 5, 35 and 24% in ωB97M-V.", "Energies are electronic ones, extrapolated to no smearing, with no zero-point, thermal or entropy terms and no spin–orbit coupling. They hold for this slab and coverage, and the slab's size wasn't varied for this case.", "These are differences between minima. No barrier was calculated, nor any decomposition of the ligands, and each gas is the one written molecule, though some would condense or form larger ones."], "values": [{"quantity": "energy to take up the last ligand", "definition": "[the surface with 1 CH₃CN on its La atom] + CH₃CN → [the surface with 2 CH₃CN on its La atom]", "eV": {"r²SCAN+rVV10": -0.09, "HSE06-D3(BJ)": -0.06, "rev-vdW-DF2": -0.01, "RPBE": 0.67, "ωB97M-V": -0.01}, "agreement": "The 4 methods with dispersion agree on the sign, and span 0.08 eV. RPBE, without dispersion, has the opposite sign to r²SCAN+rVV10."}, {"quantity": "energy for the atom to leave with its ligands", "definition": "[the surface with 2 CH₃CN on its La atom] → [the surface without its La atom and 3 F] + LaF₃(CH₃CN)₂", "eV": {"r²SCAN+rVV10": 5.45, "HSE06-D3(BJ)": 5.07, "rev-vdW-DF2": 4.45, "RPBE": 1.41, "ωB97M-V": 5.56}, "agreement": "The 4 methods with dispersion agree on the sign, and span 1.11 eV, or 20% of r²SCAN+rVV10's value. RPBE, without dispersion, has the same sign as r²SCAN+rVV10."}, {"quantity": "energy for the atom to leave as its plain halide", "definition": "[the starting surface] → [the surface without its La atom and 3 F] + LaF₃", "eV": {"r²SCAN+rVV10": 6.3, "HSE06-D3(BJ)": 5.88, "rev-vdW-DF2": 5.32, "RPBE": 3.04, "ωB97M-V": 6.5}, "agreement": "The 4 methods with dispersion agree on the sign, and span 1.18 eV, or 19% of r²SCAN+rVV10's value. RPBE, without dispersion, has the same sign as r²SCAN+rVV10."}, {"quantity": "energy of the whole removal from this site", "definition": "[the starting surface] + 2 CH₃CN → [the surface without its La atom and 3 F] + LaF₃(CH₃CN)₂", "eV": {"r²SCAN+rVV10": 4.69, "HSE06-D3(BJ)": 4.34, "rev-vdW-DF2": 3.87, "RPBE": 2.06, "ωB97M-V": 4.88}, "agreement": "The 4 methods with dispersion agree on the sign, and span 1.01 eV, or 22% of r²SCAN+rVV10's value. RPBE, without dispersion, has the same sign as r²SCAN+rVV10."}, {"quantity": "energy of the whole removal from the bulk crystal", "definition": "[one La atom's share of the bulk crystal] + 2 CH₃CN → LaF₃(CH₃CN)₂", "eV": {"r²SCAN+rVV10": 2.95, "HSE06-D3(BJ)": 2.87, "rev-vdW-DF2": 2.48, "RPBE": 1.4, "ωB97M-V": 3.12}, "agreement": "The 4 methods with dispersion agree on the sign, and span 0.64 eV, or 22% of r²SCAN+rVV10's value. RPBE, without dispersion, has the same sign as r²SCAN+rVV10."}], "notes": ["In the search for the surface with 2 CH₃CN on its La atom, the learned potential met a form 0.69 eV below its own lowest, in which a ligand was no longer bonded to the reacting atom, and which DFT didn't calculate. That form was passed over, so the state may be metastable.", "With 2 CH₃CN, 1 of the surface's own F has gone to a new site, and that state's energy includes this, on which the methods can differ much.", "With 2 CH₃CN, a ligand is mainly bonded to a neighbouring La atom."], "states": {"about": "All of these are r²SCAN+rVV10's, unless a key names another method. An atom's number is its place in the cell, and a bonded neighbour is any atom within about 1.3 times the sum of the covalent radii. A slab's gap and edges are those of the whole thin slab at its k-points, surface states and underside included, so they aren't the material's own. Where a molecule has no bound empty level, its LUMO is a state of its box. The dipole is the whole cell's, and is positive where its positive end is on top. Numbers differ from state to state. Positions are those of the reacting atom, its ligands and their bonded neighbours, or of the atoms around a vacancy, with the vacuum along +z.", "each": [{"state": "the starting surface", "formula": "La₂₇F₈₁", "bonded_neighbours_Å": {"La27": "9 F at 2.37 to 2.97"}, "bonds_that_tie_it_to_the_surface_Å": {"La27": [2.37, 2.41, 2.42, 2.43, 2.48, 2.49, 2.51, 2.59, 2.97]}, "bader_charges_e": {"La27": 2.39}, "gap_eV": {"r²SCAN+rVV10": 6.93, "HSE06-D3(BJ)": 9.03}, "band_edges_from_the_vacuum_eV": {"r²SCAN+rVV10": {"highest_filled": -8.97, "lowest_empty": -2.04}, "HSE06-D3(BJ)": {"highest_filled": -10.04, "lowest_empty": -1.01}}, "dipole_e_Å": 0.01, "positions_Å": "La27 4.07 2.27 14.47; F65 6.55 1.16 13.26; F75 4.26 2.13 12.07; F83 3.93 4.47 13.26; F84 1.91 1.52 13.26; F85 4.13 0.00 13.67; F86 2.06 3.58 15.10; F87 6.19 3.58 14.66; F98 5.65 0.96 15.67; F99 2.54 0.83 15.67"}, {"state": "the surface with 1 CH₃CN on its La atom", "formula": "La₂₇C₂H₃NF₈₁", "other_starts_relaxed_by_dft_lie_higher_by_eV": [0.0, 0.0], "bonded_neighbours_Å": {"La27": "9 F at 2.40 to 3.04, N109 2.73"}, "bonds_that_tie_it_to_the_surface_Å": {"La27": [2.4, 2.41, 2.43, 2.48, 2.49, 2.52, 2.57, 2.63, 3.04]}, "ligands'_bonds_to_metal_atoms_Å": ["CH₃CN: N109–La27 2.73"], "rise_from_its_starting_place_Å": 0.1, "bader_charges_e": {"La27": 2.4, "N109": -1.33, "sum over the ligands": 0.04}, "gap_eV": {"r²SCAN+rVV10": 6.87, "HSE06-D3(BJ)": 8.58}, "dipole_e_Å": 0.41}, {"state": "the surface with 2 CH₃CN on its La atom", "formula": "La₂₇C₄H₆N₂F₈₁", "other_starts_relaxed_by_dft_lie_higher_by_eV": [0.08, 0.08, 0.19], "bonded_neighbours_Å": {"La27": "8 F at 2.38 to 2.87, N109 2.74"}, "bonds_that_tie_it_to_the_surface_Å": {"La27": [2.38, 2.41, 2.41, 2.43, 2.45, 2.45, 2.67, 2.87]}, "ligands'_bonds_to_metal_atoms_Å": ["CH₃CN: N109–La27 2.74", "CH₃CN: N115–La14 2.80, N115–La27 3.22"], "rise_from_its_starting_place_Å": 0.04, "bader_charges_e": {"La27": 2.39, "N109": -1.38, "N115": -1.39, "sum over the ligands": 0.07}, "gap_eV": {"r²SCAN+rVV10": 5.86, "HSE06-D3(BJ)": 7.5}, "band_edges_from_the_vacuum_eV": {"r²SCAN+rVV10": {"highest_filled": -7.37, "lowest_empty": -1.51}, "HSE06-D3(BJ)": {"highest_filled": -8.38, "lowest_empty": -0.87}}, "dipole_e_Å": 0.66, "positions_Å": "La14 2.13 -1.26 14.43; La27 4.26 2.35 14.51; F65 6.42 1.36 13.29; F75 4.16 2.05 12.08; F83 4.22 4.45 13.29; F84 1.85 1.28 13.39; F85 4.05 0.05 13.91; F86 2.12 3.46 14.88; F87 6.28 3.61 14.87; F98 5.75 0.88 15.72; N109 4.24 2.98 17.18; C110 4.22 3.94 17.82; C111 4.16 5.14 18.60; H112 3.25 5.67 18.29; H113 4.13 4.91 19.66; H114 5.02 5.77 18.38; N115 2.10 0.80 16.33; C116 1.68 1.61 17.05; C117 1.11 2.65 17.86; H118 1.54 2.60 18.87; H119 1.33 3.63 17.42; H120 0.03 2.51 17.92"}, {"state": "CH₃CN", "formula": "C₂H₃N", "bader_charges_e": {"N1": -1.26}}, {"state": "the surface without its La atom and 3 F", "formula": "La₂₆F₇₈", "other_starts_relaxed_by_dft_lie_higher_by_eV": [0.05, 0.15], "bonded_neighbours_Å": {"F82": "La15 2.37, La26 2.47, La14 2.67", "F73": "La25 2.37, La26 2.58, La24 2.66", "F81": "La5 2.45, La24 2.46, La22 2.61", "F94": "La7 2.43, La19 2.55, La25 2.61", "F84": "La19 2.33, La22 2.37", "F83": "La7 2.31, La14 2.42", "F95": "La14 2.32, La15 2.37", "La15": "8 F at 2.37 to 2.96"}, "gap_eV": {"r²SCAN+rVV10": 6.39, "HSE06-D3(BJ)": 8.53}, "dipole_e_Å": 0.2, "positions_Å": "La15 0.14 2.26 14.46; F73 4.30 2.24 11.92; F81 4.04 4.77 13.41; F82 2.01 1.29 13.35; F83 4.10 -0.75 15.29; F84 -5.83 3.83 15.07; F94 6.53 1.07 13.49; F95 1.17 0.60 15.81"}, {"state": "LaF₃(CH₃CN)₂", "formula": "LaC₄H₆N₂F₃", "other_starts_relaxed_by_dft_lie_higher_by_eV": [0.09], "bonded_neighbours_Å": {"La1": "F2 2.12, F4 2.17, F3 2.17, N11 2.77, N5 2.78"}, "bader_charges_e": {"La1": 2.26, "F2": -0.76, "F3": -0.78, "F4": -0.78, "N5": -1.36, "N11": -1.36}, "homo_lumo_gap_eV": {"r²SCAN+rVV10": 6.67, "HSE06-D3(BJ)": 8.07}, "positions_Å": "La1 8.58 8.16 10.71; F2 9.27 6.49 11.81; F3 10.24 9.49 10.30; F4 7.87 7.55 8.76; N5 5.81 8.15 10.95; C6 5.36 7.78 9.96; C7 4.85 7.30 8.70; H8 4.31 6.36 8.84; H9 5.72 7.14 8.05; H10 4.18 8.04 8.25; N11 8.18 10.33 12.40; C12 9.07 11.06 12.27; C13 10.19 11.93 12.08; H14 10.81 11.48 11.30; H15 10.77 12.01 13.01; H16 9.86 12.92 11.78"}, {"state": "LaF₃", "formula": "LaF₃", "bonded_neighbours_Å": {"La1": "F2 2.10, F3 2.10, F4 2.10"}, "bader_charges_e": {"La1": 2.24, "F4": -0.75}}]}, "run_times": ["r²SCAN+rVV10 relaxation in our DFT code, with the learned potential PET-MAD choosing the steps, 14 runs (104 to 120 atoms): 36 to 258 s each on 16 vCPUs (AMD EPYC, Intel Xeon).", "r²SCAN+rVV10 single point in our DFT code, with a search for lower electronic states, 14 runs (104 to 120 atoms): 54 to 359 s each on 16 vCPUs (AMD EPYC, Intel Xeon).", "search for low forms with the learned potential PET-MAD and D3(BJ), 7 runs (104 to 120 atoms): 1,548 to 4,144 s each on 16 vCPUs (AMD EPYC, Intel Xeon).", "search for low forms with the learned potential PET-MAD and D3(BJ) (108 atoms): 1,878 s on 32 vCPUs (AMD EPYC).", "rev-vdW-DF2 single point in our DFT code, with a search for lower electronic states, 5 runs (104 to 120 atoms): 42 to 280 s each on 16 vCPUs (AMD EPYC, AMD EPYC 9755, Intel Xeon).", "RPBE single point in our DFT code, with a search for lower electronic states, 5 runs (104 to 120 atoms): 34 to 117 s each on 16 vCPUs (AMD EPYC, Intel Xeon).", "HSE06-D3(BJ) single point in our DFT code, with a search for lower electronic states, 4 runs (104 to 120 atoms): 15 to 22 s each on one H100.", "ωB97M-V single point in our DFT code, with a search for lower electronic states, 3 runs (104 to 108 atoms): 33 to 36 s each on one H200.", "ωB97M-V single point in our DFT code, with a search for lower electronic states, 2 runs (114 to 120 atoms): 46 to 47 s each on one H100.", "search for a molecule's low forms with the learned potential OrbMol-v2, 3 runs (4 to 16 atoms): 13 to 70 s each on 8 vCPUs (AMD EPYC).", "r²SCAN+rVV10 relaxation of a molecule in our DFT code, with the learned potential OrbMol-v2 choosing the steps, 4 runs (4 to 16 atoms): 18 to 136 s each on 16 vCPUs (AMD EPYC, Intel Xeon).", "r²SCAN+rVV10 single point of a molecule in our DFT code, with a search for lower electronic states, 2 runs (4 to 6 atoms): 30 to 62 s each on 8 vCPUs (AMD EPYC, Intel Xeon).", "rev-vdW-DF2 single point of a molecule in our DFT code, with a search for lower electronic states, 2 runs (4 to 6 atoms): 22 to 24 s each on 8 vCPUs (AMD EPYC).", "RPBE single point of a molecule in our DFT code, with a search for lower electronic states, 2 runs (4 to 6 atoms): 12 to 13 s each on 8 vCPUs (AMD EPYC).", "HSE06-D3(BJ) single point of a molecule in our DFT code, with a search for lower electronic states, 2 runs (4 to 6 atoms): 26 to 27 s each on 8 vCPUs (AMD EPYC).", "a run of our DFT code that needed more memory (6 atoms): 226 s on 8 vCPUs (Intel Xeon).", "ωB97M-V single point of a molecule in our DFT code, with a search for lower electronic states, 2 runs (6 to 16 atoms): 77 to 462 s each on 16 vCPUs (AMD EPYC, AMD EPYC 9755).", "r²SCAN+rVV10 single point of a molecule in our DFT code, with a search for lower electronic states, 2 runs (16 atoms): 61 to 84 s each on 16 vCPUs (AMD EPYC).", "rev-vdW-DF2 single point of a molecule in our DFT code, with a search for lower electronic states (16 atoms): 91 s on 16 vCPUs (Intel Xeon).", "RPBE single point of a molecule in our DFT code, with a search for lower electronic states (16 atoms): 142 s on 16 vCPUs (Intel Xeon).", "HSE06-D3(BJ) single point of a molecule in our DFT code, with a search for lower electronic states (16 atoms): 56 s on 16 vCPUs (AMD EPYC).", "ωB97M-V single point of a molecule in our DFT code, with a search for lower electronic states (4 atoms): 84 s on 8 vCPUs (AMD EPYC).", "HSE06-D3(BJ) single point in our DFT code, with a search for lower electronic states (104 atoms): 16 s on one H200.", "r²SCAN+rVV10 single point of the bulk crystal in our DFT code, with a search for lower electronic states (24 atoms): 11 s on 16 vCPUs (AMD EPYC).", "rev-vdW-DF2 single point of the bulk crystal in our DFT code, with a search for lower electronic states (24 atoms): 9 s on 16 vCPUs (AMD EPYC).", "RPBE single point of the bulk crystal in our DFT code, with a search for lower electronic states (24 atoms): 9 s on 16 vCPUs (AMD EPYC).", "HSE06-D3(BJ) single point of the bulk crystal in our DFT code, with a search for lower electronic states (24 atoms): 364 s on 16 vCPUs (AMD EPYC).", "ωB97M-V single point of the bulk crystal in our DFT code, with a search for lower electronic states (24 atoms): 36 s on one H200."]}